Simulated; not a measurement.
{"formula": "Ba4Nb2O9", "space_group": "P-3m1", "property": "electronic permittivity and Born charges", "method": {"name": "HSE06 perturbation theory, with the ions held, on the structure from r²SCAN", "program": "dft", "known_error": "In our tests of HSE06 on 19 crystals without moments, the electronic permittivity was typically 2% from the measured one, and at worst 35% too low."}, "notes": ["Those differ slightly, which adds to the error of any difference between the runs, and can by itself fail a check.", "The indices and the reflectance, at normal incidence, hold well below the gap and above the vibrations, and the polarisability is by Clausius and Mossotti's relation. A single permittivity is a mean over directions, and the single index and the reflectance follow from the mean electronic permittivity. The principal indices are listed lowest first, and the birefringence is their spread.", "Tensors have x along a and y in the plane of a and b, and a Born tensor is that of the atom at its site's listed position, with a row for each direction of the field. An element's sites are numbered in the structure's order.", "The remaining notes are on the crystal's structure and ground state.", "In a wide-gap oxide of Ti, V, Nb, Ta, Mo or W, the gap in r²SCAN is typically 0 to 15% below the measured edge of absorption, by our tests."], "caution": "Some of these results are doubtful; see the notes after them.", "structure": {"cell": {"a": 5.941, "c": 8.32}, "sites": [["Ba", "1a", 0, 0, 0], ["Ba", "1b", 0, 0, 0.5], ["Ba", "2d", "1/3", "2/3", 0.2539], ["Nb", "2d", "1/3", "2/3", 0.8375], ["O", "3e", 0.5, 0, 0], ["O", "6i", 0.1747, 0.8253, 0.7251]], "relaxed_in": "r²SCAN", "starting_structure": "a calculated one from the Materials Project"}, "values": {"electronic_permittivity": 3.84, "refractive_index": 1.96, "principal_refractive_indices": [1.885, 1.996, 1.996], "birefringence": 0.112, "reflectance_below_the_gap": 0.105, "electronic_polarisability_Å3_per_formula_unit": 29.5, "electronic_permittivity_tensor": [[3.99, 0, 0], [0, 3.99, 0], [0, 0, 3.55]], "born_charges_e": [{"site": "Ba1", "mean": 2.63, "tensor": [[3.01, 0, 0], [0, 3.01, 0], [0, 0, 1.86]]}, {"site": "Ba2", "mean": 3.37, "tensor": [[2.66, 0, 0], [0, 2.66, 0], [0, 0, 4.78]]}, {"site": "Ba3", "mean": 2.62, "tensor": [[2.81, 0, 0], [0, 2.81, 0], [0, 0, 2.22]]}, {"site": "Nb", "mean": 5.97, "tensor": [[6.66, 0, 0], [0, 6.66, 0], [0, 0, 4.59]]}, {"site": "O1", "mean": -2.7, "tensor": [[-1.82, 0, 0], [0, -3.89, -1.08], [0, -0.92, -2.39]]}, {"site": "O2", "mean": -2.51, "tensor": [[-3.12, 0.77, -1.08], [0.77, -2.23, 0.62], [-0.92, 0.53, -2.18]]}]}, "ground_state": {"method": "r²SCAN", "program": "dft", "energy_above_hull_meV_per_atom": 26, "magnetic_order": "none"}, "notes_on_the_results": {"notes": ["The field's k-mesh was a little too coarse. So HSE06's response is corrected by two thirds of the change that r²SCAN shows from that mesh to a converged one, since HSE06's electronic permittivity changed by about that share in our tests. Uncorrected, the mean electronic permittivity is 3.82.", "The structure's stability wasn't tested in HSE06. In r²SCAN a vibration at Γ is imaginary, at 96i cm⁻¹.", "The remaining notes are on the crystal's structure and ground state.", "The crystal lies 26 meV per atom above another structure of this formula, one from the Materials Project in space group P6_3/m."]}, "run_times": {"this_property": ["HSE06 single point (15 atoms, 18 k-points): 11 s on 16 vCPUs (AMD EPYC).", "HSE06 DFPT permittivity and Born charges with their ground state (15 atoms, 18 k-points): 4.0 min on 16 vCPUs (AMD EPYC).", "r²SCAN DFPT permittivity and Born charges with their ground state (15 atoms, 18 k-points): 69 s on 4 vCPUs (AMD EPYC).", "r²SCAN DFPT permittivity and Born charges with their ground state (15 atoms, 36 k-points, further k-points of its own for the field's response): 17 s on 16 vCPUs (AMD EPYC).", "Together these used 76 vCPU-minutes."]}}